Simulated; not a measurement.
{"formula": "Na2TlCaF8", "space_group": "Pmmm", "property": "magnetic ground state among collinear orders", "method": {"name": "r²SCAN", "program": "dft", "known_error": "On oxides and halides that come out as metals without a U in our tests, it told rightly whether a magnet has a net moment or is an antiferromagnet in 25 of 44, and gave moments to 32 of 38 that have no magnetic order. Its competing phases and elements may have used any of our builds. Put on one zero, their energies agreed within 0.13 meV per atom in nine of ten, but about one magnetic run in fifty ended in another state."}, "notes": ["The moments are spins alone, and a site's is that within a sphere whose radius is about 0.4 of its atom's shortest bond.", "A label such as F1 counts that element's sites, in the structure's order.", "The values with spin–orbit coupling rest on a further run, with no atom moved and the spins started along c. All the others leave it out.", "Without a U, r²SCAN can turn an insulating oxide or halide with moments into a metal.", "r²SCAN can give a metal moments that are too large, or that the real one lacks, and can choose the wrong order."], "caution": "Some of these results are doubtful; see the notes after them.", "values": {"magnetic_order": "ferromagnetic", "kind_of_order_is_decided_in_this_method": true, "net_moment_μB_per_formula_unit": 1.0, "magnetisation_T": 0.074, "site_moments_μB": {"F1": 0.08, "F2": 0.24, "F3": 0.1}, "spin_polarisation_at_fermi_level_percent": -100, "whole_band_gap_of_the_insulating_spin_eV": 3.9, "with_spin_orbit": {"sizes_of_spin_moments_μB": {"F": {"from": 0.08, "to": 0.24}}, "net_spin_moment_μB_per_formula_unit": 1.0}, "without_it_on_the_same_k_points": {"sizes_of_spin_moments_μB": {"F": {"from": 0.08, "to": 0.24}}, "net_spin_moment_μB_per_formula_unit": 1.0}, "list_of_orders": [{"order": "parallel spins", "energy_meV_per_magnetic_atom": 0}, {"order": "spins opposed in none of the F2–F2 pairs at 3.92 Å and all at 7.67 Å", "energy_meV_per_magnetic_atom": 10.3}, {"order": "spins opposed in all of the F2–F2 pairs at 3.92 Å and none at 7.67 Å", "energy_meV_per_magnetic_atom": 16.1}, {"order": "spins opposed in all of the F2–F2 pairs at 3.92 Å and all at 7.67 Å", "energy_meV_per_magnetic_atom": 22}]}, "structure": {"cell": {"a": 3.922, "b": 5.205, "c": 7.672}, "sites": [["Na", "2q", 0, 0, 0.2464], ["Tl", "1f", 0.5, 0.5, 0], ["Ca", "1h", 0.5, 0.5, 0.5], ["F", "2m", 0, 0.2619, 0], ["F", "2n", 0, 0.2584, 0.5], ["F", "4v", 0.5, 0.2578, 0.2387]], "relaxed_in": "r²SCAN", "starting_structure": "a calculated one from the Alexandria database"}, "ground_state": {"method": "r²SCAN", "program": "dft", "energy_above_hull_meV_per_atom": 57}, "notes_on_the_results": {"notes": ["By their coarse meshes of k-points, the list's energies can be several meV off.", "The polarisation is averaged over about 0.1 eV, and is negative since it favours the minority spin.", "This is the lowest state found from 17 collinear starts. The list's distances and energies, per magnetic atom, are from rougher runs with fewer k-points, on the structure relaxed from parallel spins. With the two compared states relaxed and with the full k-points, the best other state lies 8.3 meV per magnetic atom higher. The list leaves out the state without moments, which lies at +68. The atoms that count as magnetic here are 1/4 of the F.", "The ground state's Fermi level lies about 0.4 eV below a gap of about 3.3 eV, with 1 hole between them for every 12 atoms. It is a half-metal, with its gap in the majority spin."]}}